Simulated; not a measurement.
{"formula": "Ca3YSn12", "space_group": "P4/mmm", "property": "plasma frequency and Fermi velocity", "method": {"name": "r²SCAN", "program": "The DFT code and BoltzTraP2 26.3.1", "known_error": "In our tests on 28 metals, its plasma frequencies missed the measured ones by 13% in the median and were mostly too high, most of all in the magnets Fe and FeSn, at 1.7 and 2.6 times the measured."}, "notes": ["BoltzTraP2 interpolated the bands from 15600 irreducible k-points. The sums over the Fermi surface are at 300 K, without spin–orbit coupling. The plasma frequency is Drude's, unscreened. All electrons are taken to have one mean free path λ, which isn't calculated. Correlations that make electrons heavier are left out.", "The remaining notes are on the crystal's structure and ground state.", "r²SCAN puts grey tin, the reference for Sn, about 0.1 eV per atom too far below white tin, the metal (against the real difference in Mehl et al., arXiv:2010.07168). So a metal's formation energy can be about 0.1 eV too high for each Sn atom, as our fit to measured intermetallics also finds, with a wide scatter. That changes its energy above the hull only where elemental Sn is a competing phase."], "values": {"plasma_frequency_eV": 4.89, "rms_fermi_velocity_1e5_m_per_s": 8.15, "resistivity_times_mean_free_path_1e-16_ohm_m2": 18.1, "lowest_plasma_frequency_eV": 4.88, "highest_plasma_frequency_eV": 4.89, "resistivity_times_mean_free_path_along_best_axis_1e-16_ohm_m2": 18.0, "resistivity_times_mean_free_path_along_worst_axis_1e-16_ohm_m2": 18.1}, "structure": {"cell": {"a": 4.731, "c": 18.868}, "sites": [["Ca", "1a", 0, 0, 0], ["Ca", "2g", 0, 0, 0.252], ["Y", "1b", 0, 0, 0.5], ["Sn", "1c", 0.5, 0.5, 0], ["Sn", "1d", 0.5, 0.5, 0.5], ["Sn", "2h", 0.5, 0.5, 0.2498], ["Sn", "4i", 0, 0.5, 0.1254], ["Sn", "4i", 0, 0.5, 0.3763]], "relaxed_in": "r²SCAN", "starting_structure": "a calculated one from the Alexandria database"}, "ground_state": {"method": "r²SCAN", "program": "dft", "energy_above_hull_meV_per_atom": 56, "magnetic_order": "none"}, "notes_on_the_results": {"notes": ["The plasma frequency is 4.89 eV in the ab plane and 4.88 along c, with a root mean square of 4.89. On their own k-mesh, these sums have 0.36 states per eV and atom at the Fermi level.", "The resistivity times λ is 18.0 × 10⁻¹⁶ Ω m² in the ab plane and 18.1 along c, with a harmonic mean of 18.1."]}, "run_times": {"this_property": ["r²SCAN single point with band energies, 28 runs (16 atoms, 144 k-points): from 13 s (bands at 30 k-points) to 2.4 min (bands at 1,560 k-points) on 16 vCPUs (AMD EPYC), summing to 43 min.", "BoltzTraP2, band interpolation and Boltzmann transport, 6 runs (16 atoms, 9 bands): from 4 s (30 irreducible k-points) to 38 s (2,240 irreducible k-points) on 4 vCPUs (Intel Xeon), summing to 81 s.", "BoltzTraP2, band interpolation and Boltzmann transport, 2 runs (16 atoms, 9 bands): 3.4 min (5,887 irreducible k-points) and 23 min (15,600 irreducible k-points) on 32 vCPUs (AMD EPYC).", "Together these used 26 vCPU-hours."]}}